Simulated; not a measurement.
{"material": "amorphous La₀.₈Y₀.₂O₁.₅ on 4H-SiC", "family": "amorphous insulators on GaN and silicon carbide", "design": {"channel": "4H-SiC", "host": "La", "guest": "Y", "share": 0.2, "nitrogen": 0}, "what": "one cell of amorphous La₀.₈Y₀.₂O₁.₅", "formula": "La29Y7O54", "method": "Quenched from the melt with the learned potential PET-MAD, which also gave the vibrations, and relaxed with its cell in r²SCAN (our DFT code). The gap with vibrations is from one snapshot, so its difference from the gap at rest is noisy. A gap is at Γ. It passes over one filled level for every 20 anions, and up to as many empty ones that are spread over fewer than ten atoms. The optical permittivity is from r²SCAN in VASP.", "check_against_measurements": {"summary": "Barriers for holes were compared with 18 photoemission values from three groups, mostly of simple oxides on GaN. A change of insulator within one group's values was 0.63 eV off, against 1.03 eV for predicting no change, but among the metal oxides alone it was hardly better than predicting no change. Barriers for electrons failed the same check (1.6 eV off, no better than no change), and oxynitrides, the interface's own dipole and the other properties are unchecked.", "properties": {"barrier for holes": {"bar": "missed, with an error in a change of 0.63 eV, where 0.5 was allowed and predicting no change gives 1.03", "least_change_taken_as_resolved": "0.65 eV"}}, "failed": {"barrier for electrons": "an error in a change of 1.63 eV, against a bar of 0.50 and 1.60 for predicting no change"}}, "known_limit": "Against 12 measured cases on GaN and SiC, ten of this method's conduction edges were within about 0.8 eV, as often high as low. MgO's was about 3 eV too low, and that of an oxide of Al and Ti 1.5 eV too high. So a change in the barrier for electrons between insulators was no better than predicting none.", "caveats": ["By our own rule, a cell is partly crystallised if its cations' strongest Bragg peak is over half a perfect crystal's. Glassy ones have 0.15 to 0.4 of it, and some lie between.", "The hybrid's gaps of these glasses can miss those of real films by about 2 eV either way. Silica's is 9.9 eV against a measured 8.9 (Afanas'ev and Stesmans, 2000), and MgO's barriers on GaN are 2.3 eV for holes and 0.1 for electrons, against a measured 1.2 and 2.8 (Supardan and colleagues, 2019)."], "quench_ps": 13.8, "partly_crystallised": true, "density_g_cm3": 6.109, "optical_permittivity_zz": 4.346, "gap_ev": {"r2scan": 3.797, "hse06": 4.74, "dielectric_dependent_pbe0": 5.307, "dielectric_dependent_pbe0_with_vibrations": 5.298}, "cations": {"La": {"anions_around": 6.379, "median_bond_angstrom": 2.471}, "Y": {"anions_around": 5.857, "median_bond_angstrom": 2.274}}, "largest_force_left_ev_angstrom": 0.046, "structure_from_learned_potential": {"lattice_angstrom": [[11.424, 0.0, 0.0], [0.0, 11.424, 0.0], [0.0, 0.0, 11.424]], "sites_fractional": [["La", 0.1088, 0.9175, 0.3526], ["Y", 0.6197, 0.24, 0.0757], ["Y", 0.4834, 0.1161, 0.8239], ["La", 0.5046, 0.8255, 0.3942], ["O", 0.1415, 0.6541, 0.0869], ["La", 0.9363, 0.1116, 0.5291], ["La", 0.4014, 0.0603, 0.2027], ["La", 0.365, 0.3619, 0.7044], ["O", 0.322, 0.4565, 0.5161], ["La", 0.2646, 0.6542, 0.5108], ["O", 0.6343, 0.6837, 0.0855], ["O", 0.2209, 0.7023, 0.7049], ["La", 0.3715, 0.4338, 0.3174], ["Y", 0.3132, 0.0239, 0.5613], ["O", 0.7184, 0.8375, 0.3429], ["O", 0.3533, 0.7283, 0.9395], ["O", 0.9195, 0.3905, 0.8116], ["La", 0.6553, 0.8811, 0.6943], ["O", 0.9489, 0.1045, 0.7314], ["O", 0.4687, 0.9757, 0.6826], ["La", 0.5033, 0.5739, 0.915], ["O", 0.2491, 0.1525, 0.1068], ["La", 0.9736, 0.4742, 0.6314], ["O", 0.4534, 0.8504, 0.1983], ["O", 0.7056, 0.4998, 0.9129], ["Y", 0.1775, 0.2892, 0.4869], ["Y", 0.3168, 0.7151, 0.1414], ["O", 0.5347, 0.4817, 0.7262], ["La", 0.5933, 0.5604, 0.5511], ["La", 0.5983, 0.527, 0.2146], ["O", 0.7306, 0.7085, 0.6112], ["La", 0.0693, 0.2142, 0.1735], ["O", 0.5832, 0.3923, 0.4035], ["La", 0.0662, 0.5566, 0.2591], ["O", 0.2536, 0.6144, 0.3027], ["O", 0.5616, 0.229, 0.6817], ["La", 0.8075, 0.3692, 0.3715], ["La", 0.8675, 0.723, 0.4618], ["O", 0.0939, 0.3482, 0.0081], ["La", 0.0487, 0.8477, 0.7105], ["O", 0.1919, 0.3468, 0.3018], ["O", 0.4637, 0.0329, 0.4062], ["O", 0.2888, 0.1991, 0.8465], ["O", 0.7804, 0.2371, 0.9593], ["O", 0.8051, 0.8989, 0.085], ["O", 0.7186, 0.3699, 0.1698], ["O", 0.1425, 0.0941, 0.4794], ["O", 0.9733, 0.763, 0.2712], ["O", 0.2336, 0.9518, 0.7293], ["O", 0.4139, 0.5288, 0.1137], ["La", 0.7723, 0.0171, 0.2683], ["La", 0.7032, 0.3486, 0.7757], ["O", 0.1455, 0.3568, 0.6703], ["La", 0.8078, 0.6723, 0.8536], ["O", 0.9712, 0.0589, 0.2817], ["O", 0.1054, 0.8274, 0.9014], ["O", 0.7546, 0.1607, 0.4239], ["O", 0.5138, 0.2886, 0.9248], ["O", 0.3169, 0.4761, 0.8704], ["O", 0.4957, 0.6227, 0.3671], ["O", 0.8977, 0.6411, 0.0383], ["La", 0.5536, 0.2045, 0.4829], ["O", 0.0337, 0.0794, 0.9933], ["O", 0.9819, 0.6476, 0.7548], ["O", 0.8443, 0.8663, 0.7952], ["O", 0.4557, 0.2745, 0.1855], ["O", 0.6451, 0.0148, 0.8617], ["O", 0.0446, 0.602, 0.4699], ["O", 0.46, 0.7333, 0.5944], ["O", 0.6123, 0.0643, 0.1515], ["La", 0.5799, 0.8818, 0.0225], ["La", 0.8451, 0.0446, 0.9082], ["O", 0.9801, 0.3059, 0.4841], ["O", 0.581, 0.764, 0.8357], ["O", 0.2789, 0.8614, 0.453], ["La", 0.2233, 0.0086, 0.946], ["La", 0.0234, 0.8351, 0.0764], ["La", 0.8757, 0.4174, 0.0266], ["Y", 0.3747, 0.8082, 0.7552], ["La", 0.3233, 0.3297, 0.0222], ["O", 0.782, 0.5831, 0.319], ["O", 0.4233, 0.0095, 0.9819], ["O", 0.3494, 0.2137, 0.5461], ["O", 0.2024, 0.8957, 0.159], ["La", 0.163, 0.6142, 0.8862], ["O", 0.773, 0.4393, 0.5852], ["O", 0.966, 0.8974, 0.514], ["Y", 0.7938, 0.7252, 0.1812], ["La", 0.0716, 0.249, 0.8291], ["O", 0.953, 0.3849, 0.2196]]}, "structure_after_r2scan": {"lattice_angstrom": [[11.589, 0.129, 0.103], [0.129, 11.439, -0.023], [0.103, -0.023, 11.31]], "sites_fractional": [["La", 0.1112, 0.9171, 0.3519], ["Y", 0.6187, 0.2406, 0.0766], ["Y", 0.4827, 0.1167, 0.825], ["La", 0.5046, 0.8255, 0.3942], ["O", 0.145, 0.6505, 0.085], ["La", 0.9387, 0.1118, 0.5269], ["La", 0.4041, 0.0629, 0.2042], ["La", 0.3643, 0.363, 0.7008], ["O", 0.3164, 0.4571, 0.5148], ["La", 0.267, 0.656, 0.509], ["O", 0.6389, 0.6865, 0.0883], ["O", 0.2231, 0.7064, 0.7049], ["La", 0.3744, 0.4339, 0.317], ["Y", 0.3127, 0.0269, 0.5604], ["O", 0.7181, 0.8392, 0.3453], ["O", 0.3529, 0.7301, 0.9386], ["O", 0.9197, 0.39, 0.8131], ["La", 0.6568, 0.8848, 0.6956], ["O", 0.9494, 0.1038, 0.7316], ["O", 0.4674, 0.9765, 0.6822], ["La", 0.502, 0.5738, 0.9125], ["O", 0.2481, 0.1506, 0.1116], ["La", 0.9727, 0.4718, 0.6315], ["O", 0.4511, 0.8502, 0.1985], ["O", 0.7025, 0.5001, 0.9126], ["Y", 0.1769, 0.292, 0.4832], ["Y", 0.3152, 0.7168, 0.14], ["O", 0.5337, 0.4806, 0.7233], ["La", 0.596, 0.5631, 0.5499], ["La", 0.5985, 0.5306, 0.2136], ["O", 0.7306, 0.7088, 0.612], ["La", 0.0683, 0.2143, 0.1757], ["O", 0.582, 0.3914, 0.4068], ["La", 0.0712, 0.5505, 0.2584], ["O", 0.253, 0.6173, 0.3015], ["O", 0.5606, 0.2275, 0.6807], ["La", 0.8059, 0.3699, 0.3735], ["La", 0.8715, 0.7241, 0.465], ["O", 0.0943, 0.3476, 0.0082], ["La", 0.0523, 0.8506, 0.711], ["O", 0.1936, 0.3538, 0.2965], ["O", 0.4653, 0.0309, 0.4068], ["O", 0.2921, 0.2018, 0.8465], ["O", 0.7781, 0.2366, 0.9581], ["O", 0.8073, 0.8956, 0.0862], ["O", 0.7158, 0.367, 0.173], ["O", 0.1456, 0.0963, 0.4729], ["O", 0.9709, 0.7594, 0.2725], ["O", 0.2332, 0.9559, 0.7307], ["O", 0.4177, 0.5283, 0.1117], ["La", 0.7734, 0.0157, 0.2688], ["La", 0.7006, 0.3473, 0.7748], ["O", 0.1444, 0.3565, 0.6695], ["La", 0.8094, 0.6715, 0.8518], ["O", 0.9697, 0.0574, 0.2826], ["O", 0.1051, 0.8283, 0.9021], ["O", 0.7558, 0.1587, 0.4292], ["O", 0.5128, 0.2886, 0.9269], ["O", 0.3164, 0.4762, 0.8701], ["O", 0.4905, 0.6219, 0.3664], ["O", 0.899, 0.6361, 0.0385], ["La", 0.5537, 0.2023, 0.4812], ["O", 0.0335, 0.0849, 0.993], ["O", 0.9838, 0.6483, 0.7515], ["O", 0.8438, 0.866, 0.7959], ["O", 0.4537, 0.2703, 0.1888], ["O", 0.6461, 0.0187, 0.8625], ["O", 0.0428, 0.5979, 0.4688], ["O", 0.4569, 0.7316, 0.5931], ["O", 0.6142, 0.0651, 0.1522], ["La", 0.5818, 0.8819, 0.0231], ["La", 0.8461, 0.0443, 0.9085], ["O", 0.9816, 0.3048, 0.4812], ["O", 0.5808, 0.767, 0.8357], ["O", 0.2782, 0.8649, 0.4536], ["La", 0.2237, 0.0055, 0.9523], ["La", 0.0214, 0.8292, 0.0782], ["La", 0.873, 0.4162, 0.0258], ["Y", 0.3748, 0.811, 0.7542], ["La", 0.3213, 0.3288, 0.0225], ["O", 0.7753, 0.5835, 0.3251], ["O", 0.4227, 0.0083, 0.9812], ["O", 0.3477, 0.2154, 0.5399], ["O", 0.1985, 0.8914, 0.156], ["La", 0.1627, 0.6129, 0.8832], ["O", 0.7738, 0.4391, 0.5882], ["O", 0.9702, 0.8967, 0.5141], ["Y", 0.7942, 0.7232, 0.1846], ["La", 0.0731, 0.246, 0.8293], ["O", 0.9501, 0.3848, 0.2201]]}, "run_times": ["r²SCAN and HSE06 on the channel's crystal in our DFT code (8 atoms): 8 s on 16 vCPUs (Intel Xeon).", "melt, quench and vibrations of the glass with PET-MAD, 6 runs (90 atoms): 1,531 to 1,682 s each on 4 vCPUs (AMD EPYC).", "r²SCAN relaxation of the glass in our DFT code, 6 runs (90 atoms): 115 to 492 s each on 16 vCPUs (AMD EPYC).", "levels of the glass in our DFT code, once with HSE06 and twice with dielectric-dependent PBE0, 6 runs (90 atoms): 257 to 524 s each on 16 vCPUs (AMD EPYC, Intel Xeon).", "melt and quench of the insulator on the channel with PET-MAD, 10 runs (265 atoms): 1,105 to 1,538 s each on 16 vCPUs (AMD EPYC).", "r²SCAN relaxation of the stack in our DFT code, 10 runs (361 atoms): 191 to 703 s each on 16 vCPUs (AMD EPYC, Intel Xeon)."]}